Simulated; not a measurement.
{"formula": "V4AgGaC2", "space_group": "P-6m2", "property": "orbital make-up of the electronic states", "method": {"name": "r²SCAN, with Löwdin's projections of the states", "program": "our DFT code", "known_error": "In our tests on 61 crystals, our DFT code and VASP agreed within 0.05 eV on a centre and 1 point on a share nine times in ten, but another choice of orbitals often changes a share by 10 to 60% of itself, and typically moves a centre by 0.1 eV, or by 0.3 for an early metal's d and 0.7 for a metal's p."}, "notes": ["Our DFT code projects the states on free atoms' orbitals, made orthogonal by Löwdin's method, and our own script averages over energy, so counts and shares are approximate.", "A shell's centre is the mean energy of the middle 80% of its filled states, over all its element's atoms, and its marks are the means around their 10% and 90% points. Its count includes its share of the bonds, so a formally empty shell has one too.", "Energies are from the Fermi level, and states are counted down to −12 eV, or −17 for V 3d, Ga 4s, Ga 4p and C 2p. A shell may have gaps between its marks, so its centre is a mean and needn't be a level. Weight in a distant band can pull a mark far out, and the centre too.", "Densities of states are of both spins, and are converged to about 5%, except beside narrow peaks and in dips. Those at the Fermi level are averaged over about 0.1 eV, so beside a steep edge they take in its tail.", "The rest of the states lies in shells that aren't named, such as most elements' outer s, or in no orbital, as between the atoms. Most metals' empty p shells aren't projected on, so their neighbours' counts and shares take in part of that weight."], "values": {"filled_shells": {"V 3d": {"electrons_per_atom": 3.9, "centre_eV": -2.56, "lower_mark_eV": -6.5, "upper_mark_eV": -0.4}, "Ag 4d": {"electrons_per_atom": 9.8, "centre_eV": -5.06, "lower_mark_eV": -6.1, "upper_mark_eV": -3.9}, "Ga 4s": {"electrons_per_atom": 1.2, "centre_eV": -6.61, "lower_mark_eV": -9.7, "upper_mark_eV": -3.1}, "Ga 4p": {"electrons_per_atom": 2.3, "centre_eV": -3.52, "lower_mark_eV": null, "upper_mark_eV": -1.5}, "C 2p": {"electrons_per_atom": 3.3, "centre_eV": -4.69, "lower_mark_eV": -6.2, "upper_mark_eV": -3.5}}, "states_at_the_fermi_level_per_eV_per_atom": 0.5, "mean_states_per_eV_per_atom_in_ranges_from_the_fermi_level": {"−1.5 to 0 eV": 0.59, "−0.3 to 0 eV": 0.55, "0 to 0.3 eV": 0.58, "0 to 1.5 eV": 0.81}, "shares_at_the_fermi_level_percent": {"V 3d": 89, "Ga 4p": 2, "Ag 4d": 2, "C 2p": 2, "the rest": 5}, "states_at_the_fermi_level_per_eV_per_atom_of_its_element": {"V 3d": 0.9, "Ag 4d": 0.077, "Ga 4s": 0.004, "Ga 4p": 0.085, "C 2p": 0.035}}, "structure": {"cell": {"a": 2.915, "c": 13.192}, "sites": [["V", "2g", 0, 0, 0.3405], ["V", "2h", "1/3", "2/3", 0.1761], ["Ag", "1a", 0, 0, 0], ["Ga", "1d", "1/3", "2/3", 0.5], ["C", "2i", "2/3", "1/3", 0.2565]], "relaxed_in": "r²SCAN", "starting_structure": "a calculated one from the Open Quantum Materials Database"}, "ground_state": {"method": "r²SCAN", "program": "our DFT code", "energy_above_hull_meV_per_atom": 76, "magnetic_order": "none"}, "notes_on_the_results": {"notes": ["Part of Ga 4p lies far down, among the s bands, which pull its lower mark down to −8.2 eV, so that isn't given as a value.", "Within 1.5 eV of the Fermi level the density of states, per eV and atom and averaged over about 0.1 eV, is highest (1.20) at the upper end of that range. Within 1.5 eV of the Fermi level it is lowest (0.41) at −0.45 eV."]}, "run_times": {"this_property": ["Our DFT code, r²SCAN single point with density of states (8 atoms, 588 k-points, 3,380-point k-mesh for the density of states): 37 s on 4 vCPUs (AMD EPYC)."]}}